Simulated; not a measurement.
{"formula": "Sr2CuGaO3S", "space_group": "P4/nmm", "property": "point defect", "of": {"defect": "Cu vacancy"}, "method": {"name": "HSE06 supercell at one k-point, with the atoms held where r²SCAN left them after a search in PBEsol, and corrected for its size", "program": "VASP 6.6.1, with our DFT code for the band gap and the permittivities, and pydefect 0.10.1 for the correction"}, "notes": ["Charges from +1 to −1 were calculated, in a supercell of 128 atoms whose images lie 10.9 Å apart. There, at one mean-value k-point, away from Γ, VASP relaxed six defect structures with PBEsol, and then, with r²SCAN, the best at each charge that the defect held. A relaxation stops, often at its first step in the second functional, once it is predicted to gain under 4 meV more in the first or 8 meV in the second, and that gain is counted. One that runs out of steps may have up to 50 meV left. The size correction (after Kumagai and Oba) uses a static permittivity of 13.2 to 16.0 by axis.", "A shallow level's depth isn't the hybrid's own, since the model takes its mass and permittivity from the study in r²SCAN.", "The remaining notes are on the crystal's structure and ground state.", "r²SCAN puts Cu's and Ag's filled d levels too high, so such a compound's gap is typically 0.8 to 1.5 eV too narrow, and can close."], "caution": "Some of these results are doubtful; see the notes after them.", "structure": {"origin_choice": 2, "cell": {"a": 3.858, "c": 15.749}, "sites": [["Sr", "2c", 0.25, 0.25, 0.1843], ["Sr", "2c", 0.25, 0.25, 0.4133], ["Cu", "2a", 0.75, 0.25, 0], ["Ga", "2c", 0.25, 0.25, 0.6884], ["O", "2c", 0.25, 0.25, 0.5693], ["O", "4f", 0.75, 0.25, 0.2884], ["S", "2c", 0.25, 0.25, 0.9099]], "relaxed_in": "r²SCAN", "starting_structure": "a calculated one from the Materials Project"}, "values": {"host_band_gap_eV": 2.06, "stable_charges": [0, -1], "transition_levels": [{"charges": "0/-1", "above_valence_band_eV": 0.1, "below_conduction_band_eV": 1.96, "kind": "shallow acceptor"}]}, "ground_state": {"method": "r²SCAN", "program": "our DFT code", "energy_above_hull_meV_per_atom": 15, "magnetic_order": "none"}, "notes_on_the_results": {"notes": ["VASP then ran HSE06 on two of the defect's structures and on the perfect cell, with the atoms held. Those are the states that were stable in r²SCAN or might become so, and the hybrid hasn't tested any other charge. The valence-band top is the perfect cell's highest level, moved by r²SCAN's step from its k-point to the true top, and the gap of 2.1 eV is HSE06's by our DFT code.", "As the Fermi level rises through the gap, the defect's charge goes from 0 to −1. (0/−1) is shallow: no deeper state of its hole was found, and a hydrogen-like model with a calculated band mass of 1.7 free-electron masses binds it by roughly 0.1 eV. No positive state was found to be stable in the gap.", "Counting from the valence-band top, the study from r²SCAN's energies, in the same gap, has (0/−1) shallow, about 0.1 eV from the valence-band top by a hydrogen-like model.", "At a charge of −1, its 4 nearest S (at first 2.39 Å away) move about 0.05 Å outwards, and its 4 nearest Cu (at first 2.73 Å away) move about 0.1 Å inwards.", "In HSE06 some of the charge is in a band at a charge of 0, so that state is left out.", "These further numbers aren't settled. A state at a charge of 0 isn't counted, since some of the charge is in a band. If it is counted, then by HSE06's own states, at 0 and −1, (0/−1) lies 0.22 eV above the valence-band top. The energy of so spread a hole depends on the cell. At its one k-point, the perfect crystal's highest filled level lies 0.06 eV below the valence-band top, and the hole gains up to 0.07 eV by exchange with itself."], "on_the_method": {"known_error": "This sort of defect wasn't checked systematically, but donors' levels deeper than 0.1 eV were 0.3 eV from measured ones on average, and anion vacancies' 0.5 eV."}}, "run_times": {"this_property": ["Our DFT code, r²SCAN single point (16 atoms, 36 k-points): 10 s on 4 vCPUs (AMD EPYC).", "Our DFT code, HSE06 single point (16 atoms, 98 k-points): 77 s on 16 vCPUs (AMD EPYC).", "Our DFT code, r²SCAN single point with band energies (16 atoms, 98 k-points, bands at 4 k-points): 14 s on 4 vCPUs (AMD EPYC).", "Our DFT code, r²SCAN DFPT Γ-point phonons, permittivity and Born charges with their ground state (16 atoms, 98 k-points, further k-points of its own for the field's response): 64 s on 16 vCPUs (AMD EPYC).", "pydefect, finite-size charge corrections, 7 runs: 2 to 3 s each on 4 vCPUs, summing to 17 s.", "Its runs, timed or not, include those on the perfect crystal, and the semilocal search for the defect's structures."]}}